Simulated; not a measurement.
{"film": "amorphous Sn–Zn oxide (Sn:Zn = 2:1)", "defect": "one H in an oxygen vacancy", "series": "Single H atoms in oxygen vacancies in amorphous Sn–Zn oxide (Sn:Zn = 2:1), from site to site", "method": "Plane-wave PAW DFT in our DFT code, at the one k-point (¼, ¼, ¼) and at the film's own fixed lattice. r²SCAN found the structures, with the middle of a smooth cutoff at 330 eV in the searches and then at 540 eV. HSE06, DD-PBE0 and HISS are single points at those structures, at 510 eV. DD-PBE0 has 1/ε∞ = 0.261 of exact exchange, by the film's calculated ε∞, and HISS is a double range-separated hybrid. An even number of electrons was relaxed without spin, and then tested for a lower magnetic state in r²SCAN, but in the hybrids only at saddles with a narrow gap. \"HSE06, relaxed\" is no single point, but has each structure converged again in HSE06. At each charge DFT relaxed starting structures about the site, and for a full shell that stayed there a learned potential proposed more. The lowest form at the site was taken, which needn't be the lowest in the cell. Where hops were searched, it then settled, step by step, into any lower minimum that it reaches with its electrons kept, either over less than 0.2 eV or, if that minimum is no hop away, by a way no higher than its lowest hop. Values are for the settled form unless they say otherwise. Only forms with the H on metal were searched, and a hydroxyl beside trapped electrons may lie lower, as one did by 1.1 eV in r²SCAN in a cell of amorphous SnO₂. Further electrons count as the defect's if a metal within 4.2 Å of the H has a good share of them, so their trap may be a new bond beside it. Some starts at −1 moved metals, an O or the H by 1 to 3 Å to make room for one, and how fast such a form arises is unknown. The learned potential followed up only the first round of those starts, and only where that gave a new or lower form. A formation energy has the Fermi level at the conduction edge, counts O from ½O₂ and H from ½H₂ at rest, and has Kumagai and Oba's correction for a charge's images. A level (q/q′) is the Fermi level at which those charges tie. Levels are counted from the same method's conduction edge in the perfect cell, with its atoms at rest, so a negative one is in the gap and a positive one in the band. That edge is at Γ, from a 2×2×2 mesh. Electrons that spread over more than a quarter of the atoms are the band's, and give no value. Atoms' shares and charges, lengths and harmonic wavenumbers are r²SCAN's. A free energy adds the ideal gas and three modes for each atom that comes or goes, and no other change in the film's vibrations or edges. To see whether the glass itself had relaxed, each full shell's form was undone, with any missing O put back in the best of up to 25 holes. A form one hop away wasn't, and may include such a gain. It's the end of one of the lowest few hops, and others may end lower. A metal counts as bonded to O and to H within 2.6 and 2.35 Å for Sn and 2.5 and 2.25 Å for Zn. A bond to O is broken or made if it passes that by 0.15 Å on both sides. Coordinates are in Å from the O, the vacant site, the H or the middle of two H.", "film's_making": "The film is modelled by 6 cubic and periodic cells of 152 atoms, with no surface and no hydrogen of their own. They're fully oxidised (Sn at +4, Zn at +2), so no cation dopes them, and they have no carriers. A learned potential cooled each from a melt, at 30 K/ps from 1,900 to 700 K, at no pressure. Its cations began mixed at random, and cells so small can't show whether they would separate. r²SCAN relaxed the cells to zero pressure, though a cube keeps a shear stress, mostly of 1 to 2 GPa, and aged them: it put a vacancy (neutral, and +2) or a proton at each O, or a hydride beside each metal atom, relaxed, undid that and relaxed again, and kept forms that were over 0.04 eV lower with no O–O or metal–metal bond. A wider search can still find lower ones. A sputtered or ALD film isn't made so, and its structure may differ.", "known_errors": "A random sample of defects was repeated, across some tens of amorphous oxides of In or Sn with various other cations. At the same structures, 34 r²SCAN levels differed in VASP by 0.03 eV, and 70 formation energies by 0.05 (root mean squares; 2 and 4% of the gap). From each method's conduction edge, 136 levels lay on average 0.53 eV higher in r²SCAN than in the RPA with G₀W₀'s edge, and 0.38 higher in HSE06 (20 and 14% of G₀W₀'s gap). DD-PBE0's and HISS's differed from the RPA's by 2 and 4% of it (root mean squares), though their gaps are 19 and 23% wider. None of those was a one-electron level, or that of a hydroxyl's own search. The following tests are of the same methods in amorphous In–Ga–Zn oxides, and not in this film. At 34 sites r²SCAN's search was repeated with twice the effort and another seed. Of their 60 forms, 49 kept their energy within 0.05 eV. Seven came out lower, by up to 0.4 eV (about 30% of r²SCAN's gap), and four higher, by up to 0.75. Forms in five compositions were relaxed again in cells eight times as large, in r²SCAN at the lower cutoff and with no new search. Some bare vacancies then gave their electrons to the band, and fell by 0.4 to 1.5 eV (30% of r²SCAN's gap or more), so the small cell can hold forms that a film wouldn't. They were all three neutral ones whose filled level lay within 0.3 eV of the conduction edge, three of 13 from there to 0.7, and seven of nine at +1 within 0.6, but none of 13 deeper forms. With electrons kept at the defect, 39 levels moved by 0.05 eV (root mean square; 4% of that gap), and 81 formation energies by 0.06, but 20 others, in which more than five atoms move over 0.5 Å, by 0.18 (15%). Those tests were made before starts that rearrange the film were added at −1. With about twice the starts, that form's energy then stayed within 0.05 eV at 11 of 16 sites, fell at two, by up to 0.7 eV (about half of r²SCAN's gap), and rose at three, by up to 0.5. In cells eight times as large, 20 forms with two electrons trapped beside one H were relaxed again too. Five of the nine whose filled level lay over r²SCAN's conduction edge or within 0.3 eV of it gave them to the band, but none of 11 deeper ones. With their electrons kept, their levels moved by 0.05 eV (root mean square; 3% of r²SCAN's gap).", "lab_check": "Nothing that this method gives for defects in this film has been checked against measurements. Against six measured amorphous oxides with Sn or Mg, HSE06's gaps were on average 31% too narrow, and HISS's and DD-PBE0's 12 and 15% off (root mean squares). What follows is of the same method in oxides of In, Ga and Zn alone. We found no measured thermodynamic level or formation energy of this defect in an amorphous film, so those and their trends with composition are unchecked. In crystalline ZnO, r²SCAN makes H on an O site a shallow donor, as is observed. Five of hydrogen's harmonic wavenumbers in crystalline ZnO and In₂O₃ were 5.3% from measured ones in r²SCAN (root mean square, with the stretches' anharmonicity taken out), which just misses our bar of 5%. This defect's two were 8% low and 5% high. HSE06's gap of amorphous InGaZnO₄ is 21% under measured ones, and DD-PBE0's and HISS's are 8 to 9% over.", "cell": {"atoms": "Sn38 Zn19 O95", "side_Å": 12.49, "film's_density_g/cm³": 6.33}, "site": "cell 1, site 100 (Sn2Zn), an O that was chosen at random, apart from its cell's others", "that_O_in_the_perfect_film": {"its_metals_(and_how_many_O_each_has)": "Sn at 2.01 Å (5 O), Zn at 2.02 Å (4 O), Sn at 2.03 Å (6 O)", "Bader_charge_e": -1.3, "electron's_potential_energy_over_the_mean_at_O_eV": -0.05, "atoms_within_3.5_Å_xyz": "O 0.00 0.00 0.00; Sn -1.06 1.60 0.60; Zn -0.84 -0.96 -1.56; Sn 1.50 -0.99 0.93; O 0.56 -0.24 -2.67; O -1.00 0.73 2.51; O -1.26 2.16 -1.36; O 0.17 -1.87 2.23; Zn 0.23 1.69 -2.46; O 3.00 -0.51 -0.38; O 0.38 2.82 1.18; O 2.04 0.49 2.32; O -2.65 -0.39 -1.65; O -1.04 -2.81 -0.98; O 1.78 -2.78 -0.06"}, "cell's_gap_eV": {"r²SCAN": 1.25, "HSE06": 2.35, "DD-PBE0": 3.16, "HISS": 3.3, "HSE06, relaxed": 2.45}, "calculated_static_permittivity_in_the_correction": 14.4, "charges": [{"charge": "+1", "starting_structures": "28", "hydrogen_is": "H on metal", "hydrogen": [{"nearest_O_Å": 2.242, "its_metals": "Sn at 1.71 Å (5 O)", "Bader_charge_e": -0.33}], "from_the_chosen_site_Å": 0.41, "film's_change": {"furthest_move": "O by 1.11 Å", "move_over_0.5_Å": "4 O", "bonds_broken": "3 Sn–O and 1 Zn–O", "bonds_made": "3 Sn–O and 1 Zn–O"}, "atoms_within_3.5_Å_xyz": "H 0.00 0.00 0.00; Sn 1.19 -0.88 0.85; O -1.47 1.33 -1.04; Zn -1.41 -0.64 -1.68; O 0.20 -0.11 -2.60; O -0.20 -1.73 2.17; O 2.75 -0.42 -0.45; Sn -1.61 2.23 0.65; O -1.46 0.91 2.33; O 1.65 0.65 2.32; O -1.37 -2.46 -0.89; Zn -0.23 1.87 -2.43; O 1.51 -2.71 -0.11; O 0.04 3.10 1.22", "H's_wavenumbers_cm⁻¹": [1940, 663, 584], "formation_energy_eV": {"r²SCAN": 2.97, "HSE06": 2.94, "DD-PBE0": 3.32, "HISS": 3.63, "HSE06, relaxed": 3.0}, "of_which_the_images'_correction_in_r²SCAN_eV": 0.02, "a_lower_form_one_hop_away": {"hop": "from H on metal to a hydroxyl", "barrier_in_r²SCAN_eV": 0.96, "formation_energy_eV": {"r²SCAN": 1.43, "HSE06": 1.24, "DD-PBE0": 1.61, "HISS": 1.94, "HSE06, relaxed": 1.29}}, "to_add_for_a_free_energy_eV": {"note": "Those two gases can't be in equilibrium together. In H₂, water sets a far lower potential for O, which wasn't calculated."}}, {"charge": "0", "starting_structures": "11, of which 2 gave electrons to the conduction band", "hydrogen_is": "H on metal", "hydrogen": [{"nearest_O_Å": 2.623, "its_metals": "Sn at 1.79 Å (5 O), Sn at 2.07 Å (4 O)", "Bader_charge_e": -0.39}], "trapped_electrons": {"of_the_highest_filled_level": "Sn with 4 O has 25% (and gains 0.66 e), Zn with 4 O has 5% (and gains 0.05 e)", "closest_of_those_metals": "Sn–Zn at 3.13 Å, against 3.32 in the perfect film"}, "from_the_chosen_site_Å": 0.31, "film's_change": {"furthest_move": "O by 2.83 Å", "move_over_0.5_Å": "10 O, 3 Sn and 4 Zn", "bonds_broken": "8 Sn–O and 6 Zn–O", "bonds_made": "5 Sn–O and 4 Zn–O"}, "trapped_electrons'_Kohn–Sham_level_eV": {"r²SCAN": -0.4, "HSE06": -1.05, "DD-PBE0": -1.81, "HISS": -1.68, "HSE06, relaxed": -0.99}, "formation_energy_eV": {"r²SCAN": 3.94, "HSE06": 3.93, "DD-PBE0": 3.98, "HISS": 4.35, "HSE06, relaxed": 3.91}}, {"charge": "−1", "starting_structures": "119, of which 45 gave electrons to the conduction band and 7 trapped their charge elsewhere in the film", "hydrogen_is": "H on metal", "hydrogen": [{"nearest_O_Å": 2.597, "its_metals": "Sn at 1.73 Å (5 O), Sn at 2.28 Å (3 O)", "Bader_charge_e": -0.37}], "trapped_electrons": {"of_the_highest_filled_level": "Sn with 3 O has 22% (and gains 1.03 e), Zn with 4 O has 5% (and gains 0.10 e)", "closest_of_those_metals": "Sn–Zn at 2.91 Å, against 3.32 in the perfect film"}, "from_the_chosen_site_Å": 0.38, "film's_change": {"furthest_move": "O by 2.84 Å", "move_over_0.5_Å": "11 O, 3 Sn and 5 Zn", "bonds_broken": "8 Sn–O and 6 Zn–O", "bonds_made": "5 Sn–O and 3 Zn–O"}, "atoms_within_3.5_Å_xyz": "H 0.00 0.00 0.00; Sn 1.23 -0.84 0.86; Sn -1.19 1.92 0.31; O 0.24 0.00 -2.59; O -1.23 0.85 2.30; O -0.12 -1.72 2.20; O 2.78 -0.30 -0.41; O 1.77 0.67 2.25; Zn -1.54 -0.76 -2.48; O -1.36 -2.43 -1.17; O 1.62 -2.61 -0.17; O -2.80 0.23 -1.36; Zn -0.22 1.96 -2.43; O 0.24 3.07 1.20", "H's_wavenumbers_cm⁻¹": [1820, 699, 598], "trapped_electrons'_Kohn–Sham_level_eV": {"r²SCAN": -0.44, "HSE06": -1.14, "DD-PBE0": -1.9, "HISS": -1.76, "HSE06, relaxed": -1.2}, "formation_energy_eV": {"r²SCAN": 3.78, "HSE06": 3.47, "DD-PBE0": 3.16, "HISS": 3.47, "HSE06, relaxed": 3.4}, "of_which_the_images'_correction_in_r²SCAN_eV": 0.08, "to_add_for_a_free_energy_eV": {"note": "Those two gases can't be in equilibrium together. In H₂, water sets a far lower potential for O, which wasn't calculated."}}], "level_(+1/−1)_from_the_conduction_edge_eV": {"r²SCAN": 0.41, "HSE06": 0.27, "DD-PBE0": -0.08, "HISS": -0.08, "HSE06, relaxed": 0.2}, "that_level_with_the_lower_forms_one_hop_away_eV": {"r²SCAN": 1.18, "HSE06": 1.12, "DD-PBE0": 0.77, "HISS": 0.77, "HSE06, relaxed": 1.06}, "stable_charge_at_the_conduction_edge,_before_any_hop": {"r²SCAN": "+1", "HSE06": "+1", "DD-PBE0": "−1", "HISS": "−1", "HSE06, relaxed": "+1"}, "those_methods_agree_on_it": false, "formation_energy_of_this_site's_vacancy_with_no_H,_before_any_settling_elsewhere,_by_charge_eV": {"+2": {"r²SCAN": 3.56, "HSE06": 3.75, "DD-PBE0": 4.5, "HISS": 4.98, "HSE06, relaxed": 3.85}, "0": {"r²SCAN": 3.69, "HSE06": 3.54, "DD-PBE0": 3.59, "HISS": 4.02, "HSE06, relaxed": 3.55}}, "energy_of_filling_it_from_H₂,_for_each_H,_with_electrons_at_the_conduction_edge_eV": {"from charge 0 to +1": {"r²SCAN": -0.72, "HSE06": -0.6, "DD-PBE0": -0.27, "HISS": -0.4, "HSE06, relaxed": -0.55}, "from charge +2 to +1": {"r²SCAN": -0.59, "HSE06": -0.81, "DD-PBE0": -1.18, "HISS": -1.36, "HSE06, relaxed": -0.85}}, "notes": ["At charge 0, in r²SCAN, the highest filled level lies over the conduction edge or within 0.6 eV of it, so in a larger cell the band may take its electrons.", "At charge −1, the film doesn't go back once the defect is undone, but in r²SCAN stays 1.02 eV over where it began.", "In DD-PBE0 and HISS, the other charge is the stable one after that hop."], "note_on_the_runs": "A run of rough relaxations has up to four, with the time of all and the steps of the longest.", "run_times": ["rough r²SCAN relaxations of a search, in our DFT code, 79 runs (152 atoms): 59 to 2,868 s each on 4 vCPUs (AMD EPYC, AMD EPYC 9755, Intel Xeon).", "relaxations with a learned potential, and not DFT, 2 runs (152 atoms): 7 to 8 s each on one shared H100.", "r²SCAN relaxation and single point, in our DFT code, 7 runs (152 atoms): 277 to 533 s each on 8 vCPUs (AMD EPYC 9755, Intel Xeon).", "single points in HSE06, DD-PBE0, HISS, with the search for lower states, in our DFT code, 6 runs (152 atoms): 35 to 133 s each on one H100.", "HSE06 relaxation and single point, in our DFT code, 6 runs (152 atoms): 21 to 69 s each on one H100.", "r²SCAN force constants by finite differences, in our DFT code, 3 runs (152 atoms): 219 to 516 s each on 8 vCPUs (AMD EPYC 9755, Intel Xeon).", "the molecule O₂ in each method, in our DFT code (2 atoms): 289 s on 8 vCPUs (AMD EPYC 9755).", "the molecule H₂ in each method, in our DFT code (2 atoms): 115 s on 8 vCPUs (AMD EPYC 9755).", "single points in r²SCAN, HSE06, DD-PBE0, HISS, with the search for lower states, in our DFT code (152 atoms): 108 s on one H100.", "single points in HSE06, with the search for lower states, in our DFT code (152 atoms): 40 s on one H100."]}